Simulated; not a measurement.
{"formula": "Rb2K3NaI6", "space_group": "C2/m", "property": "orbital make-up of the electronic states", "method": {"name": "r²SCAN+rVV10, with Löwdin's projections of the states", "program": "our DFT code", "known_error": "In our tests on 61 crystals, our DFT code and VASP agreed within 0.05 eV on a centre and 1 point on a share nine times in ten, but another choice of orbitals often changes a share by 10 to 60% of itself, and typically moves a centre by 0.1 eV, or by 0.3 for an early metal's d and 0.7 for a metal's p."}, "notes": ["Our DFT code projects the states on free atoms' orbitals, made orthogonal by Löwdin's method, and our own script averages over energy, so counts and shares are approximate.", "A shell's centre is the mean energy of the middle 80% of its filled states, over all its element's atoms, and its marks are the means around their 10% and 90% points. Its count includes its share of the bonds, so a formally empty shell has one too.", "Energies are from the valence-band top, and states are counted down to −17 eV. A shell may have gaps between its marks, so its centre is a mean and needn't be a level. Weight in a distant band can pull a mark far out, and the centre too.", "The shares of the highest filled and the lowest empty state are means over any states that are degenerate with them. Those within 0.3 eV can differ, since a flatter band nearby can outweigh that state.", "These states are calculated without spin–orbit coupling, which would split I 5p and Rb 4p.", "The remaining notes are on the crystal's structure and ground state.", "The gap of a halide in r²SCAN+rVV10 is typically 25 to 35% too narrow, by our tests.", "With spin–orbit coupling a gap in r²SCAN+rVV10 is usually too narrow, so it needn't be nearer the real one than the gap without."], "caution": "Some of these results are doubtful; see the notes after them.", "structure": {"cell": {"a": 8.62, "b": 14.911, "c": 8.564, "beta": 109.67}, "sites": [["Rb", "4g", 0, 0.1651, 0], ["K", "2c", 0, 0, 0.5], ["K", "4h", 0, 0.3274, 0.5], ["Na", "2b", 0, 0.5, 0], ["I", "4i", 0.2731, 0, 0.2504], ["I", "8j", 0.2389, 0.3433, 0.2485]], "relaxed_in": "r²SCAN+rVV10", "starting_structure": "a calculated one from the Alexandria database"}, "values": {"filled_shells": {"Rb 4p": {"electrons_per_atom": 6.0, "centre_eV": -9.36, "lower_mark_eV": -9.6, "upper_mark_eV": -9.3}, "K 3p": {"electrons_per_atom": 6.0, "centre_eV": -12.34, "lower_mark_eV": -12.4, "upper_mark_eV": -12.3}, "I 5p": {"electrons_per_atom": 5.7, "centre_eV": -0.61, "lower_mark_eV": -1.2, "upper_mark_eV": -0.2}}, "shares_within_0.3_eV_of_the_valence_band_top_percent": {"I 5p": 99, "the rest": 1}, "shares_within_0.3_eV_of_the_conduction_band_bottom_percent": {"I 5p": 3, "the rest": 97}, "shares_of_the_highest_filled_state_percent": {"I 5p": 99, "the rest": 1}, "shares_of_the_lowest_empty_state_percent": {"the rest": 100}}, "ground_state": {"method": "r²SCAN+rVV10", "program": "our DFT code", "energy_above_hull_meV_per_atom": 15, "magnetic_order": "none"}, "notes_on_the_results": {"notes": ["The highest energy at which Rb 4p holds most of the states is −9.28 eV, and the next band begins 7.75 eV above that. The highest energy at which K 3p holds most of the states is −12.28 eV, and the next band begins 1.35 eV above that.", "The rest of the states lies in shells that aren't named, such as most elements' outer s, or in no orbital, as between the atoms. At the conduction-band bottom it is so large that the named shells are a poor description. Most metals' empty p shells aren't projected on, so their neighbours' counts and shares take in part of that weight."]}, "run_times": {"this_property": ["Our DFT code, r²SCAN+rVV10 single point with density of states (12 atoms, 48 k-points, 448-point k-mesh for the density of states): 34 s on 16 vCPUs (AMD EPYC)."]}}